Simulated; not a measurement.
{"formula": "EuPb2Bi", "space_group": "P4/mmm", "property": "magnetic ground state among collinear orders", "method": {"name": "r²SCAN+rVV10", "program": "dft", "known_error": "On compounds whose moments are Eu's in our tests, it told rightly whether a magnet has a net moment or is an antiferromagnet in 40 of 65, gave a net moment to 25 of the 51 antiferromagnets, and gave moments to all 6 that have no magnetic order. Its competing phases and elements may have used any of our builds. Put on one zero, their energies agreed within 0.13 meV per atom in nine of ten, but about one magnetic run in fifty ended in another state."}, "notes": ["The moments are spins alone, and a site's is that within a sphere whose radius is about 0.4 of its atom's shortest bond.", "The values with spin–orbit coupling rest on a further run, with no atom moved and the spins started along c. All the others leave it out.", "r²SCAN puts Eu's filled 4f levels too high, which narrows the gap of a compound of divalent Eu or closes it, and its volume can be 5% too small."], "caution": "Some of these results are doubtful; see the notes after them.", "structure": {"cell": {"a": 4.835, "c": 5.107}, "sites": [["Eu", "1a", 0, 0, 0], ["Pb", "2e", 0, 0.5, 0.5], ["Bi", "1c", 0.5, 0.5, 0]], "relaxed_in": "r²SCAN+rVV10", "starting_structure": "a calculated one from the Alexandria database"}, "values": {"magnetic_order": "antiferromagnetic", "kind_of_order_is_decided_in_this_method": true, "net_moment_μB_per_formula_unit": 0.0, "site_moments_μB": {"Eu": [6.88, -6.88], "Bi": [0.04, -0.04]}, "with_spin_orbit": {"sizes_of_spin_moments_μB": {"Eu": 6.85}}, "without_it_on_the_same_k_points": {"sizes_of_spin_moments_μB": {"Eu": 6.88}}, "list_of_orders": [{"order": "the ground state's order (spins opposed in none of the Eu–Eu pairs at 4.84 Å and all at 5.11 Å)", "energy_meV_per_magnetic_atom": -30}, {"order": "spins opposed in half of the Eu–Eu pairs at 4.84 Å and none at 5.11 Å", "energy_meV_per_magnetic_atom": -23}, {"order": "spins opposed in all of the Eu–Eu pairs at 4.84 Å and none at 5.11 Å", "energy_meV_per_magnetic_atom": -22}, {"order": "spins opposed in half of the Eu–Eu pairs at 4.84 Å and all at 5.11 Å", "energy_meV_per_magnetic_atom": -19.2}, {"order": "parallel spins", "energy_meV_per_magnetic_atom": 0}]}, "ground_state": {"method": "r²SCAN+rVV10", "program": "dft", "energy_above_hull_meV_per_atom": 12}, "notes_on_the_results": {"notes": ["By their coarse meshes of k-points, the list's energies can be several meV off.", "Spins are parallel out to 4.84 Å, and opposed in all of the Eu–Eu pairs at 5.11 Å and in none at 6.84 Å. The spins form alternating (001) layers, 5.1 Å apart.", "This is the lowest state found from six collinear starts. The list's distances and energies, per Eu, are from rougher runs with fewer k-points, on the structure relaxed from parallel spins. With the full k-points, and relaxed only where that promised a gain, this state lies 25 meV per Eu below parallel spins. Relaxing this order promised next to no gain, so its structure is the one to which the parallel start relaxed. The list leaves out further states, from −4.3 up.", "r²SCAN+rVV10 can choose the wrong magnetic order in a metal."]}}